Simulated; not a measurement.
{"material": "amorphous As₈Se₅₆Te₃₆", "family": "infrared chalcogenide glasses", "design": {"base": "Se", "second": "Te", "second_percent": 36, "third": "As", "third_percent": 8, "fourth": null, "fourth_percent": 0}, "nominal_atomic_percent": {"As": 8.0, "Se": 56.0, "Te": 36.0}, "method": "One cell of this glass. A learned potential (a NEP) made a melt of about 100 atoms at 1400 K. The DFT code then cooled it on r²SCAN+rVV10's own forces, from 1200 to 300 K at 14 K/ps under 0.3 GPa, at Γ, with large-core PAW datasets, a cutoff of 300 eV, a smearing of 0.15 eV, steps of 10 fs and a loose convergence of the electrons. It then relaxed the atoms and the volume at 0 K, with its usual datasets. One cell's values scatter about the glass's. The load was chosen to bring six trial glasses near their measured densities when a learned potential cooled them. So fast a quench leaves more disorder than a real glass has, and the composition may really crystallise or unmix. The DFT code calculated the cells in r²SCAN+rVV10 at Γ, without spin. A cell counts as relaxed if no force is over 0.15 eV/Å. A learned potential proposes how the ions follow a strain or a field, and directions in which it slides are pinned. That can leave one cell's modulus a fifth too high. The moduli are Voigt's averages, an upper bound. Neighbours are counted within 0.4 Å of the sum of their covalent radii but not across four-membered rings, and their means are over the atoms. The mean bond length averages each kind of bond's median. The formation energy is from the elements' crystals, in the same build and at the same cutoff but on their own k-meshes, with no correction. The electrons' responses are plain r²SCAN's. ε∞ and the Born charges are by perturbation theory, on a shifted 2×2×2 mesh. The spectrum is the DFT code's, of independent electrons on a 2×2×2 mesh, with the empty bands raised by HSE06's shift. Tauc's line is fitted where α is 100,000 to 400,000 per cm. The index is at 1550 nm, from that spectrum alone. The index leaves out the defects' absorption, below the Tauc gap or under 0.25 eV in r²SCAN. From that cut up to the foot of the range of Tauc's fit, or to 0.2 eV above the cut if that is higher, ε₂ is capped by a curve of Tauc's form, (1 − cut/E)², which is scaled to meet the spectrum there, so that ε₂ falls to zero with no step. That shape is a choice. The cut, and the share of ε₂ that the cap keeps, are the whole glass's. A nearly gapless cell's index can be a fifth from the others'. In plain r²SCAN this cell's gap is 0.97 eV at Γ, but 0.67 eV on the spectrum's mesh, so a gap at Γ overstates its band gap.", "check_against_measurements": "None of these values has been checked against measurements.", "atoms_in_the_cell": {"As": 8, "Se": 56, "Te": 36}, "density_g_per_cm3": 4.798, "youngs_modulus_gpa": null, "mean_coordination": 2.22, "mean_bond_length_angstrom": 2.559, "formation_energy_ev_per_atom": 0.078, "static_dielectric_constant": 17.348, "refractive_index": 3.339, "tauc_gap_ev": 1.008, "bulk_modulus_gpa": null, "shear_modulus_gpa": null, "electronic_dielectric_constant": 10.831, "hse06_gap_between_levels_at_gamma_ev": 1.364, "failures": [], "structure_relaxed_by_dft": {"cubic_cell_side_angstrom": 14.93, "positions_angstrom": {"As": [[14.267, 3.798, 13.05], [13.124, 2.409, 5.091], [0.751, 10.25, 12.968], [0.06, 3.666, 3.95], [3.585, 7.254, 5.995], [9.028, 3.249, 5.293], [8.877, 10.466, 4.96], [10.279, 9.034, 6.504]], "Se": [[6.321, 1.964, 2.991], [2.39, 4.55, 1.025], [7.242, 3.534, 11.727], [11.701, 2.179, 3.131], [4.273, 5.056, 9.977], [2.62, 8.675, 13.055], [2.992, 13.01, 8.824], [12.146, 10.321, 4.06], [14.197, 9.058, 14.45], [0.646, 5.815, 12.724], [11.299, 0.131, 7.554], [14.125, 3.459, 1.668], [3.113, 7.102, 9.809], [6.888, 3.065, 8.284], [2.285, 4.351, 6.831], [0.484, 8.845, 5.626], [6.674, 7.213, 11.387], [7.672, 5.677, 2.409], [10.72, 3.487, 13.685], [11.876, 0.278, 12.283], [9.424, 11.783, 0.695], [8.559, 0.148, 9.707], [13.909, 4.531, 9.124], [3.654, 12.139, 2.465], [8.749, 12.834, 5.716], [1.769, 14.191, 12.669], [9.641, 0.752, 0.454], [4.965, 0.782, 11.584], [4.073, 0.252, 0.466], [10.585, 5.883, 6.662], [12.271, 13.734, 5.809], [8.556, 10.441, 11.413], [0.001, 13.669, 14.162], [7.083, 9.235, 5.902], [1.086, 6.22, 0.118], [9.966, 1.198, 4.452], [4.181, 12.105, 13.66], [10.478, 3.579, 7.191], [4.662, 13.865, 5.422], [10.525, 5.602, 1.964], [13.024, 0.508, 9.052], [1.259, 2.897, 11.904], [6.506, 8.697, 14.825], [2.738, 3.547, 8.997], [1.493, 12.948, 3.029], [8.388, 8.567, 7.95], [12.82, 11.714, 2.254], [7.164, 1.986, 6.231], [0.773, 12.411, 8.102], [1.671, 1.869, 3.95], [14.352, 12.135, 9.984], [9.686, 5.628, 13.776], [4.169, 9.025, 4.452], [7.106, 5.331, 7.619], [5.725, 12.625, 10.517], [0.85, 0.734, 11.086]], "Te": [[7.235, 11.064, 9.121], [0.705, 14.811, 1.399], [13.857, 10.904, 5.885], [6.743, 12.141, 14.431], [10.548, 12.887, 11.852], [3.725, 3.331, 4.939], [7.295, 14.388, 11.778], [14.439, 0.081, 5.244], [13.213, 5.777, 1.247], [2.854, 7.874, 2.603], [9.002, 8.628, 14.326], [4.156, 10.303, 11.782], [12.432, 3.998, 11.165], [14.579, 9.668, 10.666], [10.265, 8.883, 10.329], [6.676, 13.281, 7.036], [6.43, 14.678, 1.43], [11.699, 10.264, 8.36], [9.354, 1.941, 11.753], [5.605, 6.517, 13.803], [3.579, 0.096, 7.396], [8.627, 5.632, 11.321], [5.771, 5.699, 5.488], [3.36, 10.217, 0.757], [4.806, 5.693, 1.715], [12.596, 6.074, 5.097], [4.46, 8.465, 8.127], [0.048, 10.599, 1.475], [9.615, 13.851, 2.223], [10.35, 8.134, 1.787], [14.452, 6.928, 6.985], [4.631, 2.058, 13.718], [12.132, 0.461, 14.799], [6.971, 3.633, 1.16], [11.504, 11.58, 14.007], [14.629, 2.251, 8.068]]}}, "notes_on_the_results": {"why_null": "Values of youngs_modulus_gpa, bulk_modulus_gpa and shear_modulus_gpa that aren't known to be sound are left out."}, "run_times": ["melt and quench on a learned NEP in LAMMPS, and an anneal on PET-MAD-S 1.6, of which only 4 hot melts are used here, 6 runs (100 atoms): 935 to 1,056 s each on 4 vCPUs (AMD EPYC).", "r²SCAN+rVV10 dynamics in the DFT code, for one of a quench's four stages, 16 runs (100 atoms): 181 to 380 s each on one H100.", "r²SCAN+rVV10 relaxation, 4 runs (100 atoms): 770 to 959 s each on 8 vCPUs (Intel Xeon).", "r²SCAN optical spectrum and HSE06 levels in the DFT code, 4 runs (100 atoms): 134 to 381 s each on 16 vCPUs (AMD EPYC, Intel Xeon).", "r²SCAN+rVV10 elastic constants in the DFT code, with the ions' moves proposed by the learned potential PET-MAD-S 1.6, 4 runs (100 atoms): 248 to 411 s each on 16 vCPUs (AMD EPYC, Intel Xeon).", "r²SCAN response to a field in the DFT code, 4 runs (100 atoms): 25 to 38 s each on one H100.", "r²SCAN+rVV10 force constants in the DFT code, along moves proposed by the learned potential PET-MAD-S 1.6, 4 runs (100 atoms): 202 to 280 s each on 16 vCPUs (AMD EPYC, Intel Xeon)."]}